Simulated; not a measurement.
{"formula": "CaPtAuAl2", "space_group": "P4/nmm", "property": "Bader charges", "method": {"name": "r²SCAN, with Bader's analysis of the density", "program": "our DFT code", "known_error": "In our tests on over 100 crystals, our DFT code's and VASP's mean charges of an element differed by 0.01 e in the median, and by about 0.3 e at most, in perchlorates, where our DFT code's match a calculation with all the electrons."}, "notes": ["Sites are numbered by element in the order of the structure's list, and are given only where an element's atoms differ by 0.05 e or more.", "A Bader charge is not an oxidation state: in a salt it's usually smaller, and in an alloy it also counts how the atoms share the space.", "Our own script averages the atoms' charges, and gives any maximum of the density on a bond between two like atoms of a non-metal or metalloid to those atoms.", "Electrons between the atoms, as in an electride, count as an atom's unless the density has a maximum there.", "The values leave out spin–orbit coupling."], "structure": {"origin_choice": 2, "cell": {"a": 4.362, "c": 10.232}, "sites": [["Ca", "2c", 0.25, 0.25, 0.2517], ["Pt", "2c", 0.25, 0.25, 0.6259], ["Au", "2a", 0.75, 0.25, 0], ["Al", "2b", 0.75, 0.25, 0.5], ["Al", "2c", 0.25, 0.25, 0.8647]], "relaxed_in": "r²SCAN", "starting_structure": "a calculated one from the Open Quantum Materials Database"}, "values": {"mean_charges_e": {"Ca": 1.45, "Pt": -3.26, "Au": -1.73, "Al": 1.77}, "charges_of_unlike_sites_e": {"Al1": 1.82, "Al2": 1.72}, "mean_basin_volumes_Å3": {"Ca": 13.9, "Pt": 37.9, "Au": 29.1, "Al": 8.2}}, "ground_state": {"method": "r²SCAN", "program": "our DFT code", "energy_above_hull_meV_per_atom": 38, "magnetic_order": "none"}, "run_times": {"this_property": ["Our DFT code, r²SCAN single point with Bader charges (10 atoms, 432 k-points): 34 s on 4 vCPUs (AMD EPYC)."]}}